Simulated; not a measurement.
{"formula": "Y2MnNi3As4", "space_group": "P-4m2", "property": "magnetocrystalline anisotropy and orbital moments", "method": {"name": "r²SCAN with spin–orbit coupling, in the projected form, by second variation, summed by tetrahedra", "program": "dft", "known_error": "On 20 ferromagnetic metals in our tests, given their measured structures and orders, it had the measured easy direction for 16 and the anisotropy constant within a factor of two for 10, but another order can reverse its sign. r²SCAN has no unique form for spins that can tilt. On 60 random magnets with small cells, in the DFT code but with smearing, older PAW data and coarser k-meshes, the spin–orbit part in its multicollinear form, which we trust less, differed from the projected form's by a median of 21%, and had the other sign for 6. In the projected form, second variation came within 10% of self-consistent runs for 56 of the 58 of those that had both."}, "notes": ["In the calculated order, spins are opposed in all of the Mn–Mn pairs at 4.13 Å and in none at 5.84 Å. The real crystal's pattern can be another.", "The anisotropy is for 0 K, and includes the dipolar energy. We haven't tested the orbital moments against measurements.", "The remaining notes are on the crystal's structure and ground state.", "r²SCAN can give a metal moments that are too large, or that the real one lacks, and can choose the wrong order."], "structure": {"cell": {"a": 4.127, "c": 9.687}, "sites": [["Y", "2g", 0, 0.5, 0.2602], ["Mn", "1a", 0, 0, 0], ["Ni", "1b", 0.5, 0.5, 0], ["Ni", "2g", 0, 0.5, 0.6179], ["As", "1c", 0.5, 0.5, 0.5], ["As", "1d", 0, 0, 0.5], ["As", "2g", 0, 0.5, 0.8587]], "relaxed_in": "r²SCAN", "starting_structure": "a calculated one from the Alexandria database"}, "values": {"anisotropy_constant_MJ_per_m3": -0.079, "anisotropy_energy_meV_per_magnetic_atom": -0.082, "easy_plane_at_right_angles_to": "c", "direction_is_clear_of_the_k_point_error": true, "orbital_moments_μB": {"spins along c": {"Mn": 0.017}, "spins along a": {"Mn": 0.023}}}, "ground_state": {"method": "r²SCAN", "program": "dft", "energy_above_hull_meV_per_atom": 113, "magnetic_order": "antiferromagnetic"}, "notes_on_the_results": {"notes": ["Spin–orbit coupling is added to the collinear state by second variation. In r²SCAN the spin moments within atomic spheres are Mn ±3.53 μB.", "The spins lie in the plane at right angles to c. Along c they cost 0.082 meV per magnetic atom more, so K = −0.079 MJ/m³, to within about 0.005 from the k-points and how they are summed.", "In meV per magnetic atom, the energy along a less that along c is made of −0.096 from spin–orbit coupling in second variation with smearing, −0.004 from removing the smearing and +0.018 from the dipolar fields between the atoms (without a sample's shape). Half the change in each element's spin–orbit energy is Y −0.001, Mn −0.100, Ni −0.037, As +0.040. That splits what two elements cause together equally between them, and would add up to the first part if second order were exact.", "Orbital moments are means over a site's atoms, projected on orthogonalised (Löwdin) atomic orbitals, in second variation, and positive where parallel to the atom's spin.", "The dipolar part is summed over the spin density of the run without spin–orbit coupling. It leaves out each atom's field on itself, taking an atom to be all the points that lie nearest to it. With touching spheres as the atoms, it would be +0.019 meV per magnetic atom, in place of +0.018.", "In its projected form, r²SCAN sees the spin density only along the direction that is being tested, so a tilt of the spins away from that direction has no exchange field.", "The finest k-mesh has 1,176 points. The directions' energies are summed on it by tetrahedra, which have no smearing but converge more slowly with the k-mesh. The density, the spin and orbital moments and the elements' shares have a Gaussian smearing of 0.1 eV. The PAW data and the cutoff, of 528 eV, are the defaults of the DFT code."]}, "run_times": {"this_property": ["r²SCAN single point (20 atoms, 147 k-points, spin-polarised): 37 s on 8 vCPUs (Intel Xeon).", "NumPy and SciPy, dipolar sum over the spin density: 11 s on 8 vCPUs (Intel Xeon).", "r²SCAN single point with force-theorem magnetic anisotropy, continued from the converged state (20 atoms, 147 k-points, 1,176-point k-mesh for the non-self-consistent bands, spin-polarised): 8.0 min on 8 vCPUs (Intel Xeon).", "Together these used 70 vCPU-minutes."]}}